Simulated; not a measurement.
{"series": "The ions of TiClₙ(OiPr), in the gas", "what_changes": "the number of Cl ligands, n", "about": "These values are gathered from the members' own records, and the series may have further members that aren't given here. A pair of members is compared in the methods that have both. The methods disagree on it if two put it in opposite orders, each by more than any stated margin, and it's otherwise too close to tell if one is within that margin. Signs are counted likewise. A percentage is null where the mean size is within the margin. Agreement between methods doesn't show that they're right.", "quantities": [{"quantity": "the vertical ionisation energy, in eV", "methods_and_checks": ["Single points in PySCF, in a triple-zeta basis with diffuse functions (quadruple zeta for CCSD(T)), on ωB97X-D3(BJ) structures, with a shared spin–orbit shift and, unless the value is vertical, zero-point energy. A member may never have been made. The check that follows covers only the members that are marked as within it. On 24 measured vertical ionisation energies of transition metals' compounds (d⁰ and d¹⁰ halides and oxides, metallocenes and two carbonyls), ωB97M-V is off by a mean of 0.22 eV (2.3%), which passes the limit of 5% that was set beforehand, as do its trends."], "members": [{"member": "Ti(OiPr)", "note": "The methods disagree on the spin of Ti(OiPr): the doublet is lower in ωB97M-V, by up to 0.08 eV. The relaxed Ti(OiPr) is taken as the quartet in every method.", "ωB97M-V": 6.14, "PBE0-D3(BJ)": 6.22, "r²SCAN-D4": 6.14, "B2GP-PLYP-D3(BJ)": 6.19, "CCSD(T)": 6.17}, {"member": "TiCl3(OiPr)", "note": "In B2GP-PLYP-D3(BJ), TiCl3(OiPr)⁺ at the neutral's structure slid away from the electronic state that it started in.", "ωB97M-V": 11.05, "PBE0-D3(BJ)": 10.59, "r²SCAN-D4": 10.24, "B2GP-PLYP-D3(BJ)": 11.09}], "agreement": {"margin": 0.05, "all methods": {"on_each_member's_sign": {"agree": 2, "disagree": 0}, "on_each_pair's_order": {"agree": 1, "disagree": 0}}, "PBE0-D3(BJ) against ωB97M-V": {"on_each_member's_sign": {"agree": 2, "disagree": 0}, "on_each_pair's_order": {"agree": 1, "disagree": 0}, "mean_difference": -0.19, "mean_absolute_difference_as_percent_of_the_mean_size": 3.1, "mean_absolute_difference_in_changes_between_members_as_percent_of_their_mean_size": 11.0}, "r²SCAN-D4 against ωB97M-V": {"on_each_member's_sign": {"agree": 2, "disagree": 0}, "on_each_pair's_order": {"agree": 1, "disagree": 0}, "mean_difference": -0.405, "mean_absolute_difference_as_percent_of_the_mean_size": 4.7, "mean_absolute_difference_in_changes_between_members_as_percent_of_their_mean_size": 16.5}, "B2GP-PLYP-D3(BJ) against ωB97M-V": {"on_each_member's_sign": {"agree": 2, "disagree": 0}, "on_each_pair's_order": {"agree": 1, "disagree": 0}, "mean_difference": 0.045, "mean_absolute_difference_as_percent_of_the_mean_size": 0.5, "mean_absolute_difference_in_changes_between_members_as_percent_of_their_mean_size": 0.2}}}, {"quantity": "the adiabatic ionisation energy, in eV", "methods_and_checks": ["Single points in PySCF, in a triple-zeta basis with diffuse functions (quadruple zeta for CCSD(T)), on ωB97X-D3(BJ) structures, with a shared spin–orbit shift and, unless the value is vertical, zero-point energy. A member may never have been made. Each ion has the lowest form that any start reached. Other isomers weren't searched for, and may lie lower. The check that follows covers only the members that are marked as within it. On 23 measured adiabatic ionisation energies of transition metals' compounds (small oxides, carbonyls, Cp compounds and three monofluorides), ωB97M-V is off by a mean of 0.22 eV (2.9%), which passes the limit of 5% that was set beforehand, as do its trends."], "members": [{"member": "Ti(OiPr)", "note": "The methods disagree on the spin of Ti(OiPr): the doublet is lower in ωB97M-V, by up to 0.08 eV. The relaxed Ti(OiPr) is taken as the quartet in every method.", "ωB97M-V": 5.92, "PBE0-D3(BJ)": 5.96, "r²SCAN-D4": 5.89, "B2GP-PLYP-D3(BJ)": 5.83, "CCSD(T)": 5.86}, {"member": "TiCl3(OiPr)", "note": "In ωB97M-V the form found of TiCl3(OiPr)⁺ lies 0.67 eV above TiCl3 and OiPr⁺ (rearranged), so it's at best metastable, and a loose complex of those would be lower.", "ωB97M-V": 10.19, "PBE0-D3(BJ)": 10.01, "r²SCAN-D4": 9.86, "B2GP-PLYP-D3(BJ)": 10.21}], "agreement": {"margin": 0.05, "all methods": {"on_each_member's_sign": {"agree": 2, "disagree": 0}, "on_each_pair's_order": {"agree": 1, "disagree": 0}}, "PBE0-D3(BJ) against ωB97M-V": {"on_each_member's_sign": {"agree": 2, "disagree": 0}, "on_each_pair's_order": {"agree": 1, "disagree": 0}, "mean_difference": -0.07, "mean_absolute_difference_as_percent_of_the_mean_size": 1.4, "mean_absolute_difference_in_changes_between_members_as_percent_of_their_mean_size": 5.2}, "r²SCAN-D4 against ωB97M-V": {"on_each_member's_sign": {"agree": 2, "disagree": 0}, "on_each_pair's_order": {"agree": 1, "disagree": 0}, "mean_difference": -0.18, "mean_absolute_difference_as_percent_of_the_mean_size": 2.2, "mean_absolute_difference_in_changes_between_members_as_percent_of_their_mean_size": 7.0}, "B2GP-PLYP-D3(BJ) against ωB97M-V": {"on_each_member's_sign": {"agree": 2, "disagree": 0}, "on_each_pair's_order": {"agree": 1, "disagree": 0}, "mean_difference": -0.035, "mean_absolute_difference_as_percent_of_the_mean_size": 0.7, "mean_absolute_difference_in_changes_between_members_as_percent_of_their_mean_size": 2.6}}}, {"quantity": "the adiabatic electron affinity, in eV", "methods_and_checks": ["Single points in PySCF, in a triple-zeta basis with diffuse functions (quadruple zeta for CCSD(T)), on ωB97X-D3(BJ) structures, with a shared spin–orbit shift and, unless the value is vertical, zero-point energy. A member may never have been made. Each ion has the lowest form that any start reached. Other isomers weren't searched for, and may lie lower. The check that follows covers only the members that are marked as within it. On 36 measured adiabatic electron affinities of transition metals' compounds (mostly oxides and carbonyls, with only two halides), ωB97M-V is off by a mean of 0.20 eV (9.8%), which passes the limit of 12% that was set beforehand, as do its trends."], "members": [{"member": "Ti(OiPr)", "note": "The methods disagree on the spin of Ti(OiPr): the doublet is lower in ωB97M-V, by up to 0.08 eV. The relaxed Ti(OiPr) is taken as the quartet in every method.", "ωB97M-V": 0.8, "PBE0-D3(BJ)": 0.62, "r²SCAN-D4": 0.57, "B2GP-PLYP-D3(BJ)": 0.72, "CCSD(T)": 0.91}, {"member": "TiCl3(OiPr)", "ωB97M-V": 2.4, "PBE0-D3(BJ)": 2.12, "r²SCAN-D4": 1.75, "B2GP-PLYP-D3(BJ)": 1.94}], "agreement": {"margin": 0.05, "all methods": {"on_each_member's_sign": {"agree": 2, "disagree": 0}, "on_each_pair's_order": {"agree": 1, "disagree": 0}}, "PBE0-D3(BJ) against ωB97M-V": {"on_each_member's_sign": {"agree": 2, "disagree": 0}, "on_each_pair's_order": {"agree": 1, "disagree": 0}, "mean_difference": -0.23, "mean_absolute_difference_as_percent_of_the_mean_size": 14.4, "mean_absolute_difference_in_changes_between_members_as_percent_of_their_mean_size": 6.2}, "r²SCAN-D4 against ωB97M-V": {"on_each_member's_sign": {"agree": 2, "disagree": 0}, "on_each_pair's_order": {"agree": 1, "disagree": 0}, "mean_difference": -0.44, "mean_absolute_difference_as_percent_of_the_mean_size": 27.5, "mean_absolute_difference_in_changes_between_members_as_percent_of_their_mean_size": 26.2}, "B2GP-PLYP-D3(BJ) against ωB97M-V": {"on_each_member's_sign": {"agree": 2, "disagree": 0}, "on_each_pair's_order": {"agree": 1, "disagree": 0}, "mean_difference": -0.27, "mean_absolute_difference_as_percent_of_the_mean_size": 16.9, "mean_absolute_difference_in_changes_between_members_as_percent_of_their_mean_size": 23.7}}}, {"quantity": "the peak of the total cross section for ionisation by electrons, in Å²", "methods_and_checks": ["The binary-encounter-Bethe (BEB) model, on PySCF's Hartree–Fock orbitals with its threshold moved to DFT's ionisation energy, or on G₀W₀'s levels from ωB97X-D3(BJ). Both have core potentials beyond Ne. On 1 measured peak cross section of a transition metal's compound, BEB on Hartree–Fock's levels is off by 0.30 Å² (2.0%), but that is too few to judge."], "members": [{"member": "Ti(OiPr)", "note": "The methods disagree on the spin of Ti(OiPr): the doublet is lower in ωB97M-V, by up to 0.08 eV. The relaxed Ti(OiPr) is taken as the quartet in every method.", "BEB on Hartree–Fock's levels": 13.9, "BEB on G₀W₀'s levels": 16.1}, {"member": "TiCl3(OiPr)", "BEB on Hartree–Fock's levels": 20.7, "BEB on G₀W₀'s levels": 23.5}], "agreement": {"BEB on G₀W₀'s levels against BEB on Hartree–Fock's levels": {"on_each_member's_sign": {"agree": 2, "disagree": 0}, "on_each_pair's_order": {"agree": 1, "disagree": 0}, "mean_difference": 2.5, "mean_absolute_difference_as_percent_of_the_mean_size": 14.5, "mean_absolute_difference_in_changes_between_members_as_percent_of_their_mean_size": 8.8}}}, {"quantity": "the mean static electronic polarisability, in Å³", "methods_and_checks": ["ωB97M-V without its VV10 term, in PySCF, with all electrons in x2c-TZVPPall and diffuse functions. The polarisability is the electronic part alone, from the dipole in small static fields. The check that follows covers only the members that are marked as within it. On 16 measured polarisabilities (of hydrides, halides, three metallocenes and OsO4), ωB97M-V is off by a mean of 0.31 Å³ (3.6%), which passes the limit of 6% that was set beforehand, as do its trends."], "members": [{"member": "Ti(OiPr)", "note": "The methods disagree on the spin of Ti(OiPr): the doublet is lower in ωB97M-V, by up to 0.08 eV. The relaxed Ti(OiPr) is taken as the quartet in every method.", "ωB97M-V": 20.9}, {"member": "TiCl3(OiPr)", "ωB97M-V": 18.2}]}]}